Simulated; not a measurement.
{"conductor": "MoP (WC type)", "space_group": "P-6m2 (187)", "shape": "a free-standing (0001) film with both faces ending in Mo", "atoms_in_the_bare_cut's_repeat": "Mo10P9", "cover_on_the_upper_face": "N", "nominal_thickness_nm_at_r²SCAN's_lattice": 3.02, "series": ["The (0001) films of MoP (WC type) with both faces ending in Mo, with N on the upper face", "Covers on the 3.02 nm (0001) film of MoP (WC type) with both faces ending in Mo"], "about": "The ballistic conductance counts the channels that are open along the current, with the atoms at rest. It's the most that this perfect periodic structure could pass, with ideal contacts, and isn't a resistivity: a real line conducts far less once it's longer than a mean free path, and roughness can scatter its surface's states most.", "method": "Plane-wave PAW DFT in VASP, in r²SCAN, PBEsol, RPBE and PBEsol+SOC, at 450 eV, with the datasets N, P and Mo_pv, about 13 Å of vacuum and no dipole correction. The structure is r²SCAN's, and in PBEsol and RPBE it's scaled evenly to that method's own bulk volume, without being relaxed again. PBEsol+SOC adds spin–orbit coupling to PBEsol's converged potential, without further self-consistency. The self-consistent run, which gives the work function, has a Gaussian smearing of 0.06 eV, and k-points that span 60 Å or more. In its fixed potential we took the bands and their slopes at 126 k-points in r²SCAN. Our own script then continued each level linearly across its cell of that mesh, found the chemical potential at 300 K, and averaged the number of open channels over the electrons' energies. The bulk's values are calculated likewise, along the same direction. The nominal thickness is that of a layer that holds the conductor's atoms at the bulk's mean volume for an atom. The adsorption energy is over the bare film and half of a molecule of N2, at 0 K and with no zero-point energy, so a negative one binds. 1 fΩ m² is 10⁻¹⁵ Ω m², and one quantum is 77.5 µS.", "structure_found_by": "It's a flat cut through the crystal. It keeps r²SCAN's bulk lattice along its plane, in the shortest repeat. PBEsol relaxed all its atoms, both as cut and from a shaken start with no symmetry. The shaken one ended no lower, to within 7 meV, so r²SCAN then relaxed the other. Longer repeats and other packings weren't searched, so it needn't be the lowest form, and a real film might reconstruct or break up. One N atom in each 2 of those repeats was then set on the upper face at 6 places in turn, and the whole film was shaken and relaxed in PBEsol. Those ended up to 0.13 eV apart, and r²SCAN relaxed the lowest, in any symmetry that it nearly had and that cost it no energy. It did the same for the next that was over 0.02 eV higher, and this is the lower of the two. Other coverages, other orders and starts beneath the face weren't tried. The cover has one atom in every 2 repeats of the bare film, or 5.5 per nm². It's perfectly ordered, so it changes the bands but scatters nothing. Its atoms lie 3.2 Å apart, in rows that are 5.6 Å apart and run at 60° to [11-20] and 30° to [1-100]. r²SCAN's relaxation has 0.1 eV of smearing, and k-points that span 40 Å or more. With those it also tried a start with parallel moments and one with mixed signs. No moment of 0.1 μB stayed that lowers the cell by 3 meV, so the final runs start with no spin.", "tests": "Our sums gave free electrons' exact conductance within 1% in one, two and three dimensions, but they can miscount at a node or a small gap, usually upwards, unless the mesh there is very fine. Several metals' bulk conductances are within about 1% of those that a second code, our DFT code, gave by another method, and CoSi's and CuAl2's within 3%. A finer mesh moved most tested bulks' by at most about 1%. In seven films, of Cu, Ru, Mo, NiAl, MoP, CoSi and NbAs, a cutoff of 600 eV, 5 Å more vacuum, denser k-points or a finer mesh for the bands moved r²SCAN's conductance by at most 1.1%, its excess energy by 0.4% and its work function by 0.03 eV (0.7%). ", "lab_check": "The conductance hasn't been checked against measurements. The work functions missed our check, on 24 clean faces of ten elements, in films of 1.5 nm or more, against Derry, Kern and Worth's recommended values (as arXiv:1902.07811 quotes them). On average r²SCAN's were 0.28 eV (5.9%) off, PBEsol's 0.20 eV (4.2%) and RPBE's 0.41 eV (8.7%), mostly too low, where our mark was 5%. Their changes between faces were 38 to 43% off, against a mark of 35%, though about 89% had the right sign.", "results": {"r²SCAN": {"ballistic_conductance_along": {"[11-20]": {"in_quanta_of_2e2_over_h_per_nm_of_width": 19.7, "per_area_of_the_cross_section_per_fOhm_m2": 0.507, "the_bulk's_per_fOhm_m2": 0.6, "over_the_bulk's": 0.845, "over_the_bare_film's": 0.887, "quanta_with_the_chemical_potential_shifted_by_eV": {"-0.2": 18.6, "-0.1": 20.0, "+0.1": 18.2, "+0.2": 17.3}, "conductivity_over_the_bulk's_if_all_states_had_one_lifetime": 0.565}, "[1-100]": {"in_quanta_of_2e2_over_h_per_nm_of_width": 19.8, "per_area_of_the_cross_section_per_fOhm_m2": 0.509, "the_bulk's_per_fOhm_m2": 0.593, "over_the_bulk's": 0.858, "over_the_bare_film's": 0.878, "quanta_with_the_chemical_potential_shifted_by_eV": {"-0.2": 19.3, "-0.1": 20.2, "+0.1": 18.8, "+0.2": 18.1}, "conductivity_over_the_bulk's_if_all_states_had_one_lifetime": 0.57}}, "density_of_states_at_the_chemical_potential_per_eV_and_atom_of_the_conductor": 0.461, "the_bulk's_density_of_states": 0.369, "mean_of_the_two_faces'_work_functions_eV": 4.47, "adsorption_energy_eV_per_atom": -2.0}, "PBEsol": {"lengths_scaled_by": 0.993, "ballistic_conductance_along": {"[11-20]": {"in_quanta_of_2e2_over_h_per_nm_of_width": 20.4, "per_area_of_the_cross_section_per_fOhm_m2": 0.526, "the_bulk's_per_fOhm_m2": 0.628, "over_the_bulk's": 0.838, "over_the_bare_film's": 0.847, "quanta_with_the_chemical_potential_shifted_by_eV": {"-0.2": 19.7, "-0.1": 20.4, "+0.1": 19.3, "+0.2": 18.3}, "conductivity_over_the_bulk's_if_all_states_had_one_lifetime": 0.548}, "[1-100]": {"in_quanta_of_2e2_over_h_per_nm_of_width": 20.7, "per_area_of_the_cross_section_per_fOhm_m2": 0.534, "the_bulk's_per_fOhm_m2": 0.62, "over_the_bulk's": 0.861, "over_the_bare_film's": 0.85, "quanta_with_the_chemical_potential_shifted_by_eV": {"-0.2": 20.6, "-0.1": 20.5, "+0.1": 19.6, "+0.2": 18.9}, "conductivity_over_the_bulk's_if_all_states_had_one_lifetime": 0.561}}, "density_of_states_at_the_chemical_potential_per_eV_and_atom_of_the_conductor": 0.495, "the_bulk's_density_of_states": 0.384, "mean_of_the_two_faces'_work_functions_eV": 4.52, "adsorption_energy_eV_per_atom": -2.08}, "RPBE": {"lengths_scaled_by": 1.0061, "ballistic_conductance_along": {"[11-20]": {"in_quanta_of_2e2_over_h_per_nm_of_width": 20.3, "per_area_of_the_cross_section_per_fOhm_m2": 0.518, "the_bulk's_per_fOhm_m2": 0.604, "over_the_bulk's": 0.857, "over_the_bare_film's": 0.871, "quanta_with_the_chemical_potential_shifted_by_eV": {"-0.2": 19.1, "-0.1": 20.0, "+0.1": 18.9, "+0.2": 17.9}, "conductivity_over_the_bulk's_if_all_states_had_one_lifetime": 0.57}, "[1-100]": {"in_quanta_of_2e2_over_h_per_nm_of_width": 20.4, "per_area_of_the_cross_section_per_fOhm_m2": 0.519, "the_bulk's_per_fOhm_m2": 0.597, "over_the_bulk's": 0.869, "over_the_bare_film's": 0.861, "quanta_with_the_chemical_potential_shifted_by_eV": {"-0.2": 20.1, "-0.1": 20.1, "+0.1": 19.3, "+0.2": 18.5}, "conductivity_over_the_bulk's_if_all_states_had_one_lifetime": 0.573}}, "density_of_states_at_the_chemical_potential_per_eV_and_atom_of_the_conductor": 0.521, "the_bulk's_density_of_states": 0.408, "mean_of_the_two_faces'_work_functions_eV": 4.28, "adsorption_energy_eV_per_atom": -1.57}, "PBEsol+SOC": {"lengths_scaled_by": 0.993, "ballistic_conductance_along": {"[11-20]": {"in_quanta_of_2e2_over_h_per_nm_of_width": 19.9, "per_area_of_the_cross_section_per_fOhm_m2": 0.515, "the_bulk's_per_fOhm_m2": 0.627, "over_the_bulk's": 0.82, "over_the_bare_film's": 0.835, "quanta_with_the_chemical_potential_shifted_by_eV": {"-0.2": 19.3, "-0.1": 19.8, "+0.1": 19.0, "+0.2": 18.3}, "conductivity_over_the_bulk's_if_all_states_had_one_lifetime": 0.527}, "[1-100]": {"in_quanta_of_2e2_over_h_per_nm_of_width": 20.2, "per_area_of_the_cross_section_per_fOhm_m2": 0.523, "the_bulk's_per_fOhm_m2": 0.619, "over_the_bulk's": 0.844, "over_the_bare_film's": 0.841, "quanta_with_the_chemical_potential_shifted_by_eV": {"-0.2": 20.3, "-0.1": 20.2, "+0.1": 19.4, "+0.2": 18.9}, "conductivity_over_the_bulk's_if_all_states_had_one_lifetime": 0.54}}, "density_of_states_at_the_chemical_potential_per_eV_and_atom_of_the_conductor": 0.491, "the_bulk's_density_of_states": 0.385}}, "agreement_on_the_conductance_per_area": {"[11-20]": {"range_across_methods_as_percent_of_their_mean": 4, "it_is": "below the bulk's in every method"}, "[1-100]": {"range_across_methods_as_percent_of_their_mean": 5, "it_is": "below the bulk's in every method"}}, "inside_the_film": {"about": "In r²SCAN. The shares of the conductance along [11-20] weigh each state by its projections on the atoms' spheres, which favour d orbitals.", "layers": 19, "spacings_of_the_top_layers_in_the_bulk_and_here_A": [[1.59, 1.578], [1.59, 1.59], [1.59, 1.594]], "the_cover": {"atoms_per_nm2": 5.5, "height_over_the_conductor's_highest_atom_A": 0.94, "bonds_within_1.25_times_its_shortest_A": {"Mo": [1.94, 1.94, 2.08]}, "percent_of_the_conductance": 0.5}, "percent_of_the_conductance_by_layer_from_the_top": [["Mo2", 9.8], ["P2", 0.5], ["Mo2", 9.2], ["P2", 0.4], ["Mo2", 9.2], ["P2", 0.4], ["Mo2", 9.1], ["P2", 0.5], ["Mo2", 8.9], ["P2", 0.5], ["Mo2", 8.5], ["P2", 0.5], ["Mo2", 8.4], ["P2", 0.5], ["Mo2", 8.9], ["P2", 0.5], ["Mo2", 12.3], ["P2", 0.4], ["Mo2", 11.1]], "surface_states": {"about": "States with over three quarters of their weight within 5 Å of the outermost atoms. We haven't tested which of them are topological.", "percent_of_the_conductance": 11, "percent_of_the_atoms_that_lie_there": 38}}, "structure_in_r²SCAN": {"repeat_A": [[4.8539, 2.8024, 0.0], [-1.618, 2.8024, 0.0]], "currents'_directions": {"[11-20]": [1.0, 0.0, 0.0], "[1-100]": [0.0, -1.0, 0.0]}, "atoms_A": [["Mo", 0.0, 0.011, 7.576], ["P", 1.619, 0.946, 8.967], ["Mo", 0.001, 0.011, 10.653], ["P", 1.619, 0.946, 12.229], ["Mo", 0.001, 0.011, 13.842], ["P", 1.619, 0.946, 15.435], ["Mo", 0.001, 0.012, 17.028], ["P", 1.619, 0.946, 18.622], ["Mo", 0.001, 0.012, 20.211], ["P", 1.62, 0.946, 21.801], ["Mo", 0.003, 0.013, 23.391], ["P", 1.62, 0.946, 24.981], ["Mo", 0.001, 0.012, 26.571], ["P", 1.619, 0.946, 28.164], ["Mo", 0.0, 0.011, 29.747], ["P", 1.624, 0.948, 31.345], ["Mo", 0.001, 0.011, 32.91], ["P", 1.561, 0.912, 34.545], ["Mo", -0.219, -0.116, 36.034], ["Mo", 1.619, 2.814, 7.575], ["P", 3.236, 3.748, 8.968], ["Mo", 1.619, 2.814, 10.653], ["P", 3.237, 3.748, 12.23], ["Mo", 1.619, 2.814, 13.841], ["P", 3.237, 3.748, 15.436], ["Mo", 1.619, 2.814, 17.028], ["P", 3.238, 3.749, 18.623], ["Mo", 1.62, 2.815, 20.211], ["P", 3.238, 3.749, 21.803], ["Mo", 1.619, 2.814, 23.394], ["P", 3.238, 3.749, 24.98], ["Mo", 1.619, 2.814, 26.576], ["P", 3.239, 3.749, 28.158], ["Mo", 1.618, 2.814, 29.759], ["P", 3.233, 3.746, 31.337], ["Mo", 1.616, 2.812, 32.96], ["P", 3.277, 3.771, 34.505], ["Mo", 1.854, 2.95, 36.171], ["N", 3.096, 1.798, 37.113]]}, "run_times": ["r²SCAN relaxation of a bulk crystal, in VASP, 4 runs (1 to 2 atoms): 13 to 80 s each on 16 vCPUs (AMD EPYC).", "r²SCAN bands of a bulk crystal, in VASP (2 atoms): 307 s on 16 vCPUs (AMD EPYC).", "PBEsol relaxation of a bulk crystal, in VASP, 4 runs (1 to 2 atoms): 6 to 25 s each on 16 vCPUs (AMD EPYC).", "PBEsol bands of a bulk crystal, in VASP (2 atoms): 85 s on 16 vCPUs (Intel Xeon).", "RPBE relaxation of a bulk crystal, in VASP, 4 runs (1 to 2 atoms): 9 to 28 s each on 16 vCPUs (AMD EPYC).", "RPBE bands of a bulk crystal, in VASP (2 atoms): 112 s on 16 vCPUs (AMD EPYC).", "PBEsol bands with spin–orbit coupling of a bulk crystal, in VASP (2 atoms): 344 s on 16 vCPUs (AMD EPYC).", "PBEsol relaxation of a film, in VASP, 2 runs (19 atoms): 820 to 2,062 s each on 16 vCPUs (Intel Xeon).", "r²SCAN relaxation of a film, in VASP (19 atoms): 3,074 s on 16 vCPUs (AMD EPYC).", "r²SCAN single point of a film, in VASP, 3 runs (19 atoms): 1,459 to 2,418 s each on 16 vCPUs (AMD EPYC, Intel Xeon).", "r²SCAN bands of a film, in VASP (19 atoms): 1,739 s on 16 vCPUs (Intel Xeon).", "r²SCAN single point of a bulk crystal, in VASP, 2 runs (1 to 2 atoms): 17 to 59 s each on 16 vCPUs (AMD EPYC, Intel Xeon).", "PBEsol bands of a film, in VASP (19 atoms): 1,199 s on 16 vCPUs (AMD EPYC).", "PBEsol single point of a bulk crystal, in VASP, 2 runs (1 to 2 atoms): 12 to 16 s each on 16 vCPUs (AMD EPYC, Intel Xeon).", "RPBE bands of a film, in VASP (19 atoms): 858 s on 16 vCPUs (AMD EPYC).", "RPBE single point of a bulk crystal, in VASP, 2 runs (1 to 2 atoms): 9 to 16 s each on 16 vCPUs (AMD EPYC).", "PBEsol bands with spin–orbit coupling of a film, in VASP (19 atoms): 2,485 s on 16 vCPUs (AMD EPYC).", "PBEsol relaxation of a film, in VASP, 8 runs (39 atoms): 436 to 9,911 s each on 32 vCPUs (AMD EPYC, Intel Xeon).", "PBEsol relaxation of a film, in VASP, which ended unfinished, 2 runs (39 atoms): 10,040 to 10,563 s each on 32 vCPUs (AMD EPYC, Intel Xeon).", "r²SCAN relaxation of a film, in VASP, 2 runs (39 atoms): 7,268 to 11,371 s each on 32 vCPUs (AMD EPYC, Intel Xeon).", "r²SCAN single point of a film, in VASP, 4 runs (39 atoms): 6,169 to 10,062 s each on 32 vCPUs (AMD EPYC, Intel Xeon).", "r²SCAN bands of a film, in VASP (39 atoms): 6,326 s on 32 vCPUs (Intel Xeon).", "r²SCAN relaxation of a molecule, in VASP, 2 runs (2 atoms): 21 to 35 s each on 16 vCPUs (AMD EPYC).", "r²SCAN single point of a molecule, in VASP (2 atoms): 20 s on 16 vCPUs (AMD EPYC).", "PBEsol bands of a film, in VASP (39 atoms): 3,194 s on 32 vCPUs (AMD EPYC).", "PBEsol single point of a film, in VASP (19 atoms): 956 s on 16 vCPUs (AMD EPYC).", "PBEsol relaxation of a molecule, in VASP, 2 runs (2 atoms): 8 to 25 s each on 16 vCPUs (AMD EPYC, Intel Xeon).", "PBEsol single point of a molecule, in VASP (2 atoms): 11 s on 16 vCPUs (AMD EPYC).", "RPBE bands of a film, in VASP (39 atoms): 3,404 s on 32 vCPUs (AMD EPYC).", "RPBE single point of a film, in VASP (19 atoms): 1,445 s on 16 vCPUs (AMD EPYC).", "RPBE relaxation of a molecule, in VASP, 2 runs (2 atoms): 7 to 18 s each on 16 vCPUs (AMD EPYC, Intel Xeon).", "RPBE single point of a molecule, in VASP (2 atoms): 19 s on 16 vCPUs (AMD EPYC).", "PBEsol bands with spin–orbit coupling of a film, in VASP (39 atoms): 18,033 s on 32 vCPUs (AMD EPYC)."]}